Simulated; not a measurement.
{"material": "amorphous SiO₂/largely crystalline HfO₂ with an oxide layer of 50% Ta and 50% Y, at 3.6×10¹⁴ cations/cm²", "family": "thinner and thicker dipole layers between amorphous silica and largely crystalline hafnia", "design": {"dopant": "Y", "codopant": "Ta", "share": 50, "cations": 4}, "added_cations_1e14_per_cm2": {"Ta": 1.81, "Y": 1.81}, "method": "Learned potentials made this structure. NEP89 quenched the two films, and PET-MAD relaxed them, and then, with every mass set to 25 u, melted the middle of the stack at 5000 K, held it at 3200 K for 4.5 ps, cooled it to 1400 K in 9 ps and then to 100 K, and relaxed it. r²SCAN at 500 eV (PAW, Γ point, dipole correction) then relaxed it for up to 12 steps, towards 0.12 eV/Å. Atoms tagged 0 stayed where the potentials put them, and those tagged 2 moved as one body. The undoped stacks' and crystalline oxides' values were calculated beforehand in the DFT code, with the same PAW files. A threshold shift is the vacuum step of a blank, which is the same stack with a layer of HfO₂, less this stack's. The blank's layer has as many cations as this one. What HSE06 adds to the blank is taken from a blank with eight. No cell was tested for whether bonds still join the silica to the hafnia.", "check_against_measurements": "At this dose the method failed its check. With La, Al and Y, mean shifts from the blank were 0.165 V off, where predicting no shift gives 0.166, though the three came out in the measured order. From the stack with no layer, which wasn't the check's zero, they were 0.05 V off. The measured values were interpolated or scaled from other doses, and the other elements and quantities are unchecked at this one. Measured with Ta alone, in other stacks: about +0.1 V from a cap of unknown dose (Sato et al., VLSI Symposium 2008). Measured with Y alone, in other stacks: −0.14 V for 0.1 nm of its oxide, and −0.22 V for 0.7 nm (Zheng et al., IEEE Transactions on Electron Devices, 2022).", "limits": "There is no silicon channel, gate metal or fixed charge, and the layer was put at the interface by hand. The potentials have no explicit long-range electrostatics. PET-MAD's energies favour large dipoles more than r²SCAN's do, so it probably exaggerates differences between layers. The slab's free faces can set its gap. The melt's height is fixed by an assumed volume for each oxide, which the added thickness mostly repeats.", "note": "This is one small glass. Its step scatters from glass to glass by 0.6 to 1.2 V, depending on the layer, so only the mean of many is a prediction. A state's shares are as the DFT code divides it among the atoms, and another division would give other shares.", "zero_of_the_shifts": "The blank only adds HfO₂ to HfO₂, which should shift nothing, yet its vacuum step lies 0.21 ± 0.05 V from that of the stack with no layer, for an unknown cause. So the zero of these shifts is unsure by about that much, and those from the blank were mostly more negative than the measured ones. This layer's mean shift is negative from the blank and positive from the stack with no layer, so the calculation doesn't show which way it moves a threshold.", "threshold_shift_of_all_cells_V": {"mean": -0.13, "standard_error": 0.082, "cells": 127, "mean_from_the_stack_with_no_layer": 0.084}, "r2SCAN": {"vacuum_step_hafnia_less_silica_eV": -0.606, "slab_gap_eV": 3.348, "highest_filled_state_shares": {"Si": 0.0, "O": 0.94, "Hf": 0.06, "Ta": 0.0, "Y": 0.0}, "lowest_empty_state_shares": {"Si": 0.0, "O": 0.38, "Hf": 0.54, "Ta": 0.08, "Y": 0.0}, "threshold_shift_V": -1.563, "largest_force_left_eV_per_angstrom": 0.042, "dopants": {"Ta": {"effective_coordination_number": 5.61, "oxygen_bond_angstrom": 1.975, "share_of_its_oxygens_on_Si": 0.42, "share_of_its_oxygens_on_Hf": 0.58}, "Y": {"effective_coordination_number": 4.85, "oxygen_bond_angstrom": 2.249, "share_of_its_oxygens_on_Si": 0.3, "share_of_its_oxygens_on_Hf": 0.7}}, "Si_O_Si_bridges": 41, "oxygens_on_one_Si": 14, "O_O_bonds": 0}, "structure_from_the_learned_potentials": {"cell_angstrom": [10.5, 10.5, 28.0], "elements": "Si Si O O Si O Si O Si Si O O O O O O Si O O Si O O Si O O O O O Si O O O O Si O O Si Si O O Si O Si Si O O Si Si O O O O O O Si O O O O O O O Si O O Si O Si Si O O Si O O O O O O Hf O Hf O O O Hf O O O O O O O Hf O O Hf O O O Hf O Hf Hf Hf Hf O Hf O Hf Hf O Hf O O O O O Hf O O Hf Hf O O Hf Hf O O O O O O O O O Hf Hf O O O Hf O Hf Hf O O O O O Ta Y O Ta Y O O", "tags": "010100001110000111011110010011111110011000011100010101100011100111101110222111122111211111221222111121221221211221212112212121111211122211211112111111111111", "positions_angstrom": [[4.026, 0.804, 6.021], [6.809, 3.486, 14.577], [7.85, 9.579, 5.175], [8.067, 6.344, 9.759], [6.425, 9.243, 5.933], [7.815, 1.216, 8.389], [9.622, 6.257, 5.85], [5.628, 2.714, 8.668], [6.517, 9.206, 10.213], [2.678, 2.597, 10.679], [1.524, 5.918, 9.425], [0.784, 2.546, 5.33], [5.471, 4.987, 5.382], [0.204, 5.222, 5.15], [9.85, 6.064, 7.469], [5.942, 7.828, 9.545], [6.537, 1.566, 9.374], [8.093, 4.467, 11.461], [6.724, 6.075, 7.442], [6.608, 6.408, 9.044], [9.894, 4.462, 9.348], [3.649, 3.786, 10.162], [0.371, 2.632, 12.703], [9.876, 7.841, 5.503], [8.093, 5.905, 5.341], [5.797, 0.132, 9.751], [2.8, 4.302, 5.27], [1.184, 4.244, 7.343], [9.083, 5.298, 10.482], [3.144, 6.592, 14.858], [10.274, 5.912, 11.408], [2.162, 1.921, 9.299], [5.298, 0.294, 13.603], [4.73, 4.048, 8.976], [5.637, 5.233, 9.59], [3.598, 0.368, 7.555], [8.024, 10.09, 8.299], [1.24, 6.5, 10.97], [8.513, 0.004, 13.224], [4.524, 2.376, 5.865], [1.084, 0.961, 5.633], [5.212, 10.276, 5.549], [9.383, 9.387, 5.745], [1.481, 9.502, 10.898], [0.942, 8.032, 10.674], [3.43, 1.676, 11.767], [1.238, 4.073, 5.731], [2.177, 0.593, 8.343], [4.113, 4.438, 7.522], [5.651, 6.606, 16.576], [6.049, 7.687, 5.534], [2.395, 6.473, 12.138], [2.629, 0.649, 5.153], [8.077, 9.393, 9.737], [7.736, 9.843, 16.97], [6.734, 9.429, 7.535], [9.28, 9.691, 7.35], [1.032, 0.646, 7.221], [7.12, 2.127, 10.751], [1.451, 3.195, 11.613], [2.653, 9.524, 12.066], [10.432, 10.447, 5.052], [4.257, 4.004, 5.965], [0.133, 10.29, 11.385], [5.432, 4.37, 14.333], [10.135, 10.404, 12.934], [1.998, 9.928, 9.433], [0.467, 5.274, 8.363], [7.953, 2.91, 11.853], [6.79, 2.423, 15.778], [6.579, 9.127, 11.802], [6.55, 6.152, 5.848], [5.463, 9.732, 22.136], [7.929, 8.313, 20.794], [2.913, 9.856, 22.249], [1.187, 1.184, 16.492], [8.685, 2.568, 18.946], [3.598, 0.482, 17.326], [3.397, 0.745, 13.529], [10.436, 9.884, 22.292], [9.765, 1.309, 21.939], [3.444, 8.349, 17.07], [0.204, 8.24, 20.253], [2.778, 9.621, 14.653], [9.532, 4.647, 21.806], [10.155, 6.205, 14.247], [0.806, 9.841, 18.375], [1.26, 6.485, 18.504], [6.462, 6.642, 18.855], [0.123, 4.505, 20.094], [3.024, 6.514, 22.177], [7.953, 4.461, 20.623], [6.998, 2.316, 17.716], [0.528, 2.972, 22.086], [8.398, 6.339, 22.267], [6.684, 9.918, 20.566], [1.39, 4.961, 15.923], [5.037, 2.813, 17.975], [5.408, 4.735, 20.165], [5.261, 4.967, 18.096], [5.493, 1.257, 20.331], [5.209, 8.018, 18.021], [4.168, 8.196, 21.688], [1.858, 2.968, 20.56], [10.422, 1.565, 18.046], [2.681, 8.223, 20.273], [1.569, 9.919, 20.643], [7.982, 4.62, 14.841], [4.22, 1.009, 21.94], [2.096, 9.844, 16.671], [3.66, 4.534, 16.714], [9.59, 7.988, 21.844], [0.338, 6.399, 22.148], [5.172, 8.58, 19.977], [2.758, 4.761, 20.333], [0.167, 1.148, 20.18], [5.746, 1.7, 22.948], [9.097, 4.633, 18.551], [6.858, 9.894, 15.628], [8.615, 2.919, 22.648], [6.894, 6.288, 20.75], [3.123, 2.34, 17.071], [8.004, 0.829, 21.218], [1.673, 2.705, 18.487], [4.287, 4.896, 21.842], [10.226, 7.751, 18.235], [7.859, 7.972, 14.211], [8.847, 8.65, 16.88], [7.215, 4.298, 17.76], [3.444, 2.973, 22.011], [0.107, 9.144, 13.832], [3.902, 6.419, 18.523], [9.886, 3.402, 16.944], [5.516, 6.725, 22.124], [2.698, 1.105, 20.419], [1.651, 6.423, 20.579], [3.229, 7.98, 13.454], [8.53, 0.726, 17.279], [5.976, 4.252, 22.628], [3.234, 2.249, 14.905], [2.591, 6.434, 16.938], [6.722, 9.633, 18.252], [9.747, 7.877, 15.05], [6.805, 2.766, 21.709], [0.899, 7.982, 16.382], [0.355, 3.635, 13.95], [9.471, 2.369, 11.959], [9.529, 6.017, 16.842], [0.689, 1.154, 13.37], [6.794, 9.6, 13.635], [3.055, 4.432, 14.455], [7.167, 2.694, 13.224], [10.07, 4.705, 15.447], [6.349, 6.403, 14.654], [9.056, 6.515, 19.316], [5.194, 8.053, 13.678]]}, "structure_after_r2SCAN": {"cell_angstrom": [10.5, 10.5, 28.0], "elements": "Si Si O O Si O Si O Si Si O O O O O O Si O O Si O O Si O O O O O Si O O O O Si O O Si Si O O Si O Si Si O O Si Si O O O O O O Si O O O O O O O Si O O Si O Si Si O O Si O O O O O O Hf O Hf O O O Hf O O O O O O O Hf O O Hf O O O Hf O Hf Hf Hf Hf O Hf O Hf Hf O Hf O O O O O Hf O O Hf Hf O O Hf Hf O O O O O O O O O Hf Hf O O O Hf O Hf Hf O O O O O Ta Y O Ta Y O O", "tags": "010100001110000111011110010011111110011000011100010101100011100111101110222111122111211111221222111121221221211221212112212121111211122211211112111111111111", "positions_angstrom": [[4.026, 0.804, 6.021], [6.628, 3.468, 14.481], [7.85, 9.579, 5.175], [8.048, 6.364, 9.732], [6.425, 9.243, 5.933], [7.815, 1.216, 8.389], [9.622, 6.257, 5.85], [5.628, 2.714, 8.668], [6.447, 9.202, 10.151], [2.648, 2.601, 10.649], [1.51, 5.92, 9.419], [0.784, 2.546, 5.33], [5.471, 4.987, 5.382], [0.204, 5.222, 5.15], [9.85, 6.064, 7.469], [5.896, 7.818, 9.487], [6.51, 1.542, 9.344], [8.013, 4.452, 11.377], [6.724, 6.075, 7.442], [6.585, 6.406, 9.031], [9.878, 4.451, 9.322], [3.62, 3.79, 10.137], [0.29, 2.619, 12.632], [9.876, 7.841, 5.503], [8.093, 5.905, 5.341], [5.739, 0.123, 9.678], [2.8, 4.302, 5.27], [1.184, 4.244, 7.343], [9.037, 5.285, 10.439], [2.995, 6.573, 14.76], [10.216, 5.882, 11.382], [2.134, 1.925, 9.272], [5.164, 0.302, 13.536], [4.725, 4.041, 8.974], [5.628, 5.226, 9.59], [3.598, 0.368, 7.555], [8.024, 10.09, 8.299], [1.162, 6.496, 10.944], [8.388, 0.005, 13.142], [4.524, 2.376, 5.865], [1.084, 0.961, 5.633], [5.212, 10.276, 5.549], [9.383, 9.387, 5.745], [1.365, 9.494, 10.836], [0.824, 8.02, 10.638], [3.388, 1.657, 11.708], [1.238, 4.073, 5.731], [2.177, 0.593, 8.343], [4.113, 4.438, 7.522], [5.432, 6.558, 16.428], [6.049, 7.687, 5.534], [2.307, 6.452, 12.101], [2.629, 0.649, 5.153], [8.026, 9.392, 9.736], [7.55, 9.801, 16.864], [6.734, 9.429, 7.535], [9.28, 9.691, 7.35], [1.032, 0.646, 7.221], [7.061, 2.065, 10.738], [1.414, 3.186, 11.584], [2.518, 9.531, 12.007], [10.432, 10.447, 5.052], [4.257, 4.004, 5.965], [0.012, 10.302, 11.274], [5.259, 4.34, 14.194], [10.006, 10.394, 12.827], [1.949, 9.903, 9.392], [0.467, 5.274, 8.363], [7.883, 2.904, 11.795], [6.557, 2.386, 15.661], [6.443, 9.114, 11.733], [6.55, 6.152, 5.848], [5.228, 9.676, 21.994], [7.694, 8.257, 20.652], [2.678, 9.8, 22.107], [0.974, 1.128, 16.345], [8.477, 2.521, 18.81], [3.412, 0.456, 17.176], [3.262, 0.733, 13.466], [10.201, 9.828, 22.15], [9.53, 1.254, 21.798], [3.245, 8.316, 16.964], [-0.027, 8.187, 20.115], [2.634, 9.609, 14.57], [9.296, 4.591, 21.665], [9.928, 6.18, 14.13], [0.604, 9.798, 18.256], [1.042, 6.448, 18.362], [6.263, 6.575, 18.699], [-0.104, 4.447, 19.954], [2.789, 6.458, 22.035], [7.718, 4.405, 20.481], [6.78, 2.261, 17.596], [0.293, 2.916, 21.944], [8.162, 6.283, 22.125], [6.449, 9.862, 20.424], [1.175, 4.985, 15.806], [4.817, 2.768, 17.843], [5.18, 4.677, 20.022], [5.046, 4.914, 17.954], [5.257, 1.201, 20.189], [5.019, 7.968, 17.885], [3.933, 8.14, 21.546], [1.622, 2.912, 20.418], [10.216, 1.522, 17.908], [2.445, 8.167, 20.132], [1.334, 9.863, 20.501], [7.792, 4.602, 14.779], [3.984, 0.954, 21.798], [1.899, 9.808, 16.565], [3.44, 4.497, 16.578], [9.355, 7.932, 21.702], [0.102, 6.343, 22.006], [4.956, 8.503, 19.839], [2.523, 4.705, 20.191], [-0.066, 1.107, 20.037], [5.51, 1.644, 22.806], [8.864, 4.588, 18.431], [6.646, 9.857, 15.543], [8.38, 2.863, 22.506], [6.659, 6.232, 20.608], [2.922, 2.309, 16.935], [7.768, 0.773, 21.076], [1.463, 2.653, 18.343], [4.052, 4.841, 21.7], [10.01, 7.699, 18.111], [7.68, 7.956, 14.108], [8.656, 8.614, 16.749], [6.994, 4.238, 17.635], [3.209, 2.918, 21.869], [-0.027, 9.099, 13.678], [3.705, 6.378, 18.394], [9.682, 3.358, 16.81], [5.281, 6.67, 21.982], [2.463, 1.049, 20.277], [1.416, 6.367, 20.437], [3.091, 7.983, 13.395], [8.33, 0.691, 17.136], [5.741, 4.196, 22.486], [3.041, 2.258, 14.785], [2.397, 6.407, 16.823], [6.545, 9.588, 18.147], [9.576, 7.866, 14.909], [6.57, 2.71, 21.567], [0.702, 7.957, 16.244], [0.267, 3.637, 13.864], [9.405, 2.375, 11.865], [9.329, 5.976, 16.739], [0.571, 1.129, 13.286], [6.649, 9.6, 13.558], [2.805, 4.433, 14.316], [7.092, 2.687, 13.157], [9.86, 4.686, 15.35], [6.148, 6.377, 14.515], [8.847, 6.463, 19.215], [5.042, 8.081, 13.597]]}, "run_times": ["melt and quench of 2 cells with the learned potential PET-MAD, 64 runs (156 atoms): 2,221 to 5,518 s each on 4 vCPUs (AMD EPYC, Intel Xeon).", "r²SCAN relaxation, 127 runs (156 atoms): 96 to 543 s each on 16 vCPUs (AMD EPYC, Intel Xeon).", "HSE06 single point, 4 runs (156 atoms): 345 to 803 s each on 16 vCPUs (AMD EPYC, Intel Xeon)."]}